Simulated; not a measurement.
{"formula": "YNi2", "space_group": "Fd-3m", "property": "surface energy and work function", "of": {"face": "(3 1 1)", "termination": "half a plane of Ni, with Y at 0.80 Å beneath it as cut"}, "method": {"name": "r²SCAN on a slab", "program": "dft", "known_error": "In our r²SCAN tests, work functions were 0.2 eV too low on average and up to 0.7 (37 faces of 16 crystals), and five elements' mean surface energies within 21% of measurement; compounds' are untested."}, "notes": ["The slab has no spin, so any moment that Ni would take up at the face is left out.", "The surface stress is rough: in our test on one face of a metal, it went from 0.8 to 1.9 N/m with the mesh and the thickness.", "The cut leaves half of one plane on each side, and a face that ends in a whole plane can have very different values.", "The cut breaks 35.7 Y–Ni (2.95 Å), 16.6 Ni–Ni (2.52 Å) and 7.1 Y–Y (3.08 Å) bonds per nm², for the two new faces together.", "The slab is bare and stoichiometric. A learned potential (PET-OMat) chose its cut and starting positions, from which r²SCAN relaxed it. A reconstruction may have been missed, and no other thickness was tried."], "values": {"surface_energy_J_per_m2": 1.62, "work_function_eV": 3.44, "tensile_surface_stress_averaged_over_directions_N_per_m": 2.6, "outer_atoms_move_out_from_slab_middle_A": {"Ni": -0.34}}, "structure": {"origin_choice": 2, "cell": {"a": 7.122}, "sites": [["Y", "8a", 0.125, 0.125, 0.125], ["Ni", "16d", 0.5, 0.5, 0.5]], "relaxed_in": "r²SCAN", "starting_structure": "a calculated one from the Materials Project", "slab": {"atoms": 60, "thickness_A": 10.7, "surface_cell": {"a": 8.72, "b": 10.07, "gamma": 73.2}}}, "ground_state": {"method": "r²SCAN", "program": "dft", "energy_above_hull_meV_per_atom": 5, "magnetic_order": "none"}, "notes_on_the_results": {"notes": ["Another cut of this face gives 1.65 J/m², as the mean of its two sides."]}, "run_times": {"this_property": ["The learned potential PET-OMat, first guess at the structure, which DFT may not use (6 atoms): 9 s on 4 vCPUs (AMD EPYC).", "The learned potential PET-OMat, screening and relaxations of candidate slabs, 3 runs (at most 112 atoms): from 76 s (1 face) to 3.4 min (7 faces) on 16 vCPUs (AMD EPYC), summing to 6.6 min.", "r²SCAN relaxation in a fixed cell, 6 runs (cell with vacuum): from 25 s (24 atoms, 64 k-points, 4 steps) to 3.5 min (48 atoms, 40 k-points, 6 steps) on 16 vCPUs (AMD EPYC), summing to 11 min.", "r²SCAN single point, 9 runs: from 29 s (12 atoms, 1,216 k-points) to 2.7 min (48 atoms, 77 k-points, cell with vacuum) on 16 vCPUs (AMD EPYC), summing to 13 min.", "r²SCAN single point, 2 runs (6 atoms): 52 s (1,936 k-points) and 2.4 min (3,751 k-points) on 4 vCPUs (AMD EPYC).", "Together these used 8.3 vCPU-hours.", "These runs were for 6 cuts of its faces together."]}}